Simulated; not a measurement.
{"formula": "AlSb", "space_group": "F-43m", "property": "a dopant's or impurity's charge states, levels and formation energy", "of": {"defect": "N on Sb's site"}, "series": ["Guests on Sb's site in AlSb (F-43m)", "N on Sb's site in different crystals"], "results": {"r²SCAN+rVV10": {"method": {"name": "r²SCAN+rVV10 supercell at one k-point, searched from several starting structures in PBEsol, corrected for its size, and set against HSE06's band edges, with the energies of the states that are stable or nearly so from a larger supercell of 128 atoms at four k-points", "program": "VASP 6.6.1 for the supercells and the alignment of the band edges, and our DFT code for the host's permittivities, gap in HSE06 and competing phases, with our own scripts for the search, the relaxations and the size correction", "known_error": "As it's run here, against 16 measured levels of s and p elements on a site (12 in Si or Ge), this method was 0.09 eV off on average, or 7% of the gap (34% at worst), where guessing mid-gap is 31% off. That passed our mark. It gave no value for 2 more. The tests of the method as it's run here weren't blind: the calculation, and our rules for which values count, were refined after results on those cases had been seen, though nothing was fitted to them. Formation energies were checked only for 8 interstitial 3d metals in Si, and were 0.43 eV (16%) from measured ones on average, and mostly too low.", "formation_energies": "They are VASP's, all raised by 0.22 eV, which is our DFT code's difference from it on single points at a charge of 0, each with its own elements. That is because VASP's PAW files here are lighter."}, "values": {"host_band_gap_in_HSE06_eV": 1.76, "stable_charges": [0, -1, -2], "transition_levels": [{"charges": "0/-1", "above_valence_band_eV": 1.33, "below_conduction_band_eV": 0.43}, {"charges": "-1/-2", "above_valence_band_eV": 1.67, "below_conduction_band_eV": 0.09}], "formation_energy_with_fermi_level_at_valence_band_top_eV": {"0": 3.29, "-1": 4.62, "-2": 6.29, "-3": 8.55}, "formation_energy_with_fermi_level_in_mid_gap_eV": 3.29, "growth_for_these_energies": {"favours_the_defect": "most", "chemical_potentials_from_elements_at_0_K_eV": {"N": -3.35, "Sb": -0.48}, "in_equilibrium_with": ["solid AlN from the Materials Project"]}, "unpaired_electrons": {"0": 0, "-1": 1, "-2": 0}}, "bader_charges": {"method": "Bader's partition of r²SCAN+rVV10's density in our DFT code, on VASP's structures and spins, in units of e. They are usually much smaller than formal charges.", "by_the_cell's_charge": {"0": {"guest": -2.44, "atom_that_it_replaces": -1.84, "nearest_neighbours": [{"element": "Al", "count": 4, "mean_charge": 1.87, "in_the_perfect_crystal": 1.84}]}, "−1": {"guest": -2.52, "atom_that_it_replaces": -1.84, "nearest_neighbours": [{"element": "Al", "count": 4, "mean_charge": 1.82, "in_the_perfect_crystal": 1.84}]}, "−2": {"guest": -2.59, "atom_that_it_replaces": -1.84, "nearest_neighbours": [{"element": "Al", "count": 4, "mean_charge": 1.75, "in_the_perfect_crystal": 1.84}]}}}, "second_code": {"method": "Our DFT code repeated the stable states in r²SCAN+rVV10 as single points on VASP's structures and spins, with its own PAW files and its own energies of the elements. It then searched each for a lower electronic state, with the spin free and the atoms held. The structures, the band edges, any change in a larger supercell and any hydrogen-like estimate are taken from the first calculation, so those aren't checked.", "levels_above_valence_band": {"(0/−1)": {"VASP_eV": 1.33, "dft_eV": 1.35, "difference_as_percent_of_the_gap": 1.3}, "(−1/−2)": {"VASP_eV": 1.67, "dft_eV": 1.68, "difference_as_percent_of_the_gap": 0.7}}, "formation_energy_from_the_elements_in_mid_gap": {"dft_eV": 0.42, "difference_as_percent": 107.9}, "search_by_charge": {"0": "It found no state more than 0.05 eV lower.", "−1": "It found no state more than 0.05 eV lower.", "−2": "It found no state more than 0.05 eV lower."}}, "g0w0": {"method": "Our DFT code ran G₀W₀ from r²SCAN, without spin–orbit coupling, on the host's own cell, with a k-mesh of 4×4×4, and on the defect's closed shells, with the supercell's 54 sites and one k-point. A closed shell's quasiparticle gives the level with the atoms held, and our own code corrects that for the cell's size, taking its charge as a point. VASP's energy of the relaxation that follows is added where an electron leaves, and subtracted where one arrives. A level that takes several electrons at once is the mean of its steps. These levels weren't converged in the cell's size or checked against measurements, and a d or f level can depend strongly on the functional from which G₀W₀ starts.", "host's_gap_eV": 1.95, "levels": {"(0/−1)": {"r²SCAN+rVV10's_level_as_percent_of_HSE06's_gap": 76, "G₀W₀'s_level_above_its_valence_band_eV": 1.47, "as_percent_of_its_gap": 75, "steps": [{"from_charge": 0, "to_charge": -1, "G₀W₀'s_level_with_the_atoms_held_eV": 1.35, "r²SCAN+rVV10's_relaxation_energy_eV": 0.08, "change_in_a_larger_supercell_eV": 0.19}]}, "(−1/−2)": {"r²SCAN+rVV10's_level_as_percent_of_HSE06's_gap": 95, "G₀W₀'s_level_above_its_valence_band_eV": 1.82, "as_percent_of_its_gap": 93, "steps": [{"from_charge": -2, "to_charge": -1, "G₀W₀'s_level_with_the_atoms_held_eV": 1.57, "r²SCAN+rVV10's_relaxation_energy_eV": 0.07, "change_in_a_larger_supercell_eV": 0.18}]}}}}, "HSE06": {"method": {"name": "HSE06 supercell at one k-point, with the atoms relaxed from where r²SCAN+rVV10 left them after a search in PBEsol, and corrected for its size, with r²SCAN+rVV10's changes of energy in a larger supercell of 128 atoms at four k-points", "program": "Our DFT code, after the semilocal runs in VASP 6.6.1, with our own scripts for the search, the relaxations and the size correction", "known_error": "As it's run here, against 18 measured levels of s and p elements on a site (13 in Si or Ge), this method was 0.08 eV off on average, or 9% of the gap (36% at worst), and mostly too high, where guessing mid-gap is 32% off. That passed our mark. The tests of the method as it's run here weren't blind: the calculation, and our rules for which values count, were refined after results on those cases had been seen, though nothing was fitted to them."}, "values": {"host_band_gap_eV": 1.76, "stable_charges": [0, -1, -2], "transition_levels": [{"charges": "0/-1", "above_valence_band_eV": 1.32, "below_conduction_band_eV": 0.44}, {"charges": "-1/-2", "above_valence_band_eV": 1.62, "below_conduction_band_eV": 0.13}], "capture_of_a_carrier": {"check_of_the_relaxation_energy": {"method": "r²SCAN+rVV10 in VASP, on its own structures, corrected for each cell's size", "in_the_first_supercell_at_one_k_point_eV": 0.12, "in_128_atoms_with_four_k_points_eV": 0.06, "note": "If the defect's level is nearly degenerate, those four can hide a real Jahn–Teller distortion, and that cell's value may itself be too low."}, "doubt": "In r²SCAN+rVV10 a larger supercell with four k-points makes the relaxation energy 50% lower. If the defect's level is nearly degenerate, those four can hide a real Jahn–Teller distortion, and that cell's value may itself be too low. Neither cell's value is known to be right. This capture's own is the first cell's, so it and the distance, Huang–Rhys factor, barrier and emission that go with it can't be trusted. The zero-phonon line doesn't depend on it.", "charge_before": -1, "captures": "hole", "zero_phonon_line_eV": 1.32, "relaxation_energy_eV": 0.08, "mean_phonon_energy_meV": null, "huang_rhys_factor": null, "classical_barrier_to_nonradiative_capture_eV": null, "emission_peak_if_radiative_eV": null, "emission_width_at_300_K_eV": null}}}, "DD-RSH-CAM": {"method": {"name": "DD-RSH-CAM supercell at one k-point, with the atoms relaxed from where r²SCAN+rVV10 left them after a search in PBEsol, and corrected for its size, with r²SCAN+rVV10's changes of energy in a larger supercell of 128 atoms at four k-points", "program": "Our DFT code, after the semilocal runs in VASP 6.6.1, with our own scripts for the search, the relaxations and the size correction", "known_error": "As it's run here, against 16 measured levels of s and p elements on a site (13 in Si or Ge), this method was 0.10 eV off on average, or 10% of the gap (42% at worst), and mostly too high, where guessing mid-gap is 31% off. That passed our mark. It gave no value for 2 more. The tests of the method as it's run here weren't blind: the calculation, and our rules for which values count, were refined after results on those cases had been seen, though nothing was fitted to them."}, "values": {"host_band_gap_eV": 1.79, "stable_charges": [0, -1, -2], "transition_levels": [{"charges": "0/-1", "above_valence_band_eV": 1.26, "below_conduction_band_eV": 0.53}, {"charges": "-1/-2", "above_valence_band_eV": 1.56, "below_conduction_band_eV": 0.23}], "capture_of_a_carrier": {"check_of_the_relaxation_energy": {"method": "r²SCAN+rVV10 in VASP, on its own structures, corrected for each cell's size", "in_the_first_supercell_at_one_k_point_eV": 0.12, "in_128_atoms_with_four_k_points_eV": 0.06, "note": "If the defect's level is nearly degenerate, those four can hide a real Jahn–Teller distortion, and that cell's value may itself be too low."}, "doubt": "In r²SCAN+rVV10 a larger supercell with four k-points makes the relaxation energy 50% lower. If the defect's level is nearly degenerate, those four can hide a real Jahn–Teller distortion, and that cell's value may itself be too low. Neither cell's value is known to be right. This capture's own is the first cell's, so it and the distance, Huang–Rhys factor, barrier and emission that go with it can't be trusted. The zero-phonon line doesn't depend on it.", "charge_before": -1, "captures": "hole", "zero_phonon_line_eV": 1.26, "relaxation_energy_eV": 0.07, "mean_phonon_energy_meV": null, "huang_rhys_factor": null, "classical_barrier_to_nonradiative_capture_eV": null, "emission_peak_if_radiative_eV": null, "emission_width_at_300_K_eV": null}}}}, "formation_energy_from_the_elements_in_mid_gap": {"about": "The guest comes from its element at 0 K, and any atom that it replaces returns to its own, so no compound limits their chemical potentials. The Fermi level is in the middle of HSE06's gap, and each method has its own lowest charge there. The elements have r²SCAN's structures and magnetic orders in each method, but for weak moments and moves worth under 0.05 eV, and any change that r²SCAN found in a larger supercell is added in each. Unless it's noted otherwise, the r²SCAN and rev-vdW-DF2 values are VASP's, shifted by our DFT code's difference from it on single points in r²SCAN. The HSE06 value comes from the same code and supercells as its levels, with no dispersion forces. The rev-vdW-DF2 value comes from single points in VASP on r²SCAN's structures and spins, at each charge within 0.5 eV of the lowest in r²SCAN. HSE06's and rev-vdW-DF2's formation energies haven't been checked against measurements. The shift of VASP's values is 0.22 eV upwards.", "r²SCAN+rVV10": {"program": "VASP, shifted towards our DFT code", "charge": 0, "energy_eV": 0.42}, "HSE06": {"program": "our DFT code", "charge": 0, "energy_eV": 0.85, "by_charge_with_fermi_level_at_valence_band_top_eV": {"0": 0.85, "−1": 2.17, "−2": 3.79}}, "rev-vdW-DF2": {"program": "VASP, shifted towards our DFT code", "charge": 0, "energy_eV": -0.1}, "agreement": {"on_the_sign": "too near zero to tell", "spread_eV": 0.95, "spread_as_percent_of_the_mean_size": 208}}, "explaining_quantities": {"about": "These are for the first supercell, and the charges that came out stable, except those whose energy is only an estimate. Each functional relaxes from the last one's structure, and stops once it's predicted to gain under 8 meV more (16 in r²SCAN, after its first step), so distances may be a few hundredths of an Å off its own minimum, or still the last one's. One k-point can split bonds that should be equal, by as much as 6% for a soft centre in a narrow gap, and so a splitting of that size doesn't show a real distortion. A guest's move off its site may be false too. Orbitals are Kohn–Sham ones at the supercell's one k-point, which misses the band edges, and count from that functional's own valence-band top with no correction for the cell's charge, so they aren't transition levels. The nearest atoms needn't all be bonded.", "host_band_edges_on_r²SCAN+rVV10's_structure_with_the_mean_potentials_aligned": {"r²SCAN+rVV10": {"valence_band_top_eV": 0.0, "conduction_band_bottom_eV": 1.42}, "HSE06": {"valence_band_top_eV": -0.26, "conduction_band_bottom_eV": 1.49}}, "host_static_permittivity_in_r²SCAN_principal_values": [11.5, 11.5, 11.5], "r²SCAN+rVV10": {"moments_and_shares": "within VASP's atomic spheres", "nearest_atoms_of_the_replaced_atom_Å": {"Al": [2.67, 2.67, 2.67, 2.67]}, "by_charge": {"0": {"no_atom_moved_in_this_functional": true, "nearest_atoms_Å": {"Al": [2.05, 2.06, 2.07, 2.07]}, "guest_off_its_site_Å": 0.01, "largest_move_of_a_host_atom_Å": 0.62, "the_cell's_moment_μB": 0, "highest_filled_orbital": {"eV": -0.04, "percent_on_the_guest": 1}, "lowest_empty_orbital": {"eV": 0.81, "percent_on_the_guest": 16}}, "-1": {"no_atom_moved_in_this_functional": true, "nearest_atoms_Å": {"Al": [2.03, 2.03, 2.03, 2.04]}, "guest_off_its_site_Å": 0.02, "largest_move_of_a_host_atom_Å": 0.66, "the_cell's_moment_μB": 1, "moment_on_the_guest_μB": 0.07, "highest_filled_orbital": {"eV": 0.68, "percent_on_the_guest": 15}, "lowest_empty_orbital": {"eV": 0.94, "percent_on_the_guest": 16}}, "-2": {"nearest_atoms_Å": {"Al": [2.0, 2.0, 2.0, 2.01]}, "guest_off_its_site_Å": 0.05, "largest_move_of_a_host_atom_Å": 0.7, "the_cell's_moment_μB": 0, "highest_filled_orbital": {"eV": 0.85, "percent_on_the_guest": 15}, "lowest_empty_orbital": {"eV": 1.62, "percent_on_the_guest": 3}}}}, "HSE06": {"moments_and_shares": "Hirshfeld's and Voronoi's, in our DFT code", "nearest_atoms_of_the_replaced_atom_Å": {"Al": [2.67, 2.67, 2.67, 2.67]}, "by_charge": {"0": {"nearest_atoms_Å": {"Al": [2.06, 2.06, 2.07, 2.07]}, "guest_off_its_site_Å": 0.01, "largest_move_of_a_host_atom_Å": 0.6, "the_cell's_moment_μB": 0, "highest_filled_orbital": {"eV": -0.08, "percent_on_the_guest": 0}, "lowest_empty_orbital": {"eV": 1.2, "percent_on_the_guest": 9}}, "-1": {"nearest_atoms_Å": {"Al": [2.03, 2.03, 2.03, 2.04]}, "guest_off_its_site_Å": 0.02, "largest_move_of_a_host_atom_Å": 0.65, "the_cell's_moment_μB": 1, "moment_on_the_guest_μB": 0.08, "highest_filled_orbital": {"eV": 0.85, "percent_on_the_guest": 8}, "lowest_empty_orbital": {"eV": 1.31, "percent_on_the_guest": 8}}, "-2": {"no_atom_moved_in_this_functional": true, "nearest_atoms_Å": {"Al": [2.0, 2.0, 2.0, 2.01]}, "guest_off_its_site_Å": 0.05, "largest_move_of_a_host_atom_Å": 0.7, "the_cell's_moment_μB": 0, "highest_filled_orbital": {"eV": 0.94, "percent_on_the_guest": 8}, "lowest_empty_orbital": {"eV": 1.95, "percent_on_the_guest": 2}}}}, "DD-RSH-CAM": {"moments_and_shares": "Hirshfeld's and Voronoi's, in our DFT code", "nearest_atoms_of_the_replaced_atom_Å": {"Al": [2.67, 2.67, 2.67, 2.67]}, "by_charge": {"0": {"nearest_atoms_Å": {"Al": [2.05, 2.06, 2.06, 2.07]}, "guest_off_its_site_Å": 0.0, "largest_move_of_a_host_atom_Å": 0.61, "the_cell's_moment_μB": 0, "highest_filled_orbital": {"eV": -0.08, "percent_on_the_guest": 0}, "lowest_empty_orbital": {"eV": 1.21, "percent_on_the_guest": 8}}, "-1": {"nearest_atoms_Å": {"Al": [2.03, 2.03, 2.03, 2.04]}, "guest_off_its_site_Å": 0.02, "largest_move_of_a_host_atom_Å": 0.65, "the_cell's_moment_μB": 1, "moment_on_the_guest_μB": 0.09, "highest_filled_orbital": {"eV": 0.75, "percent_on_the_guest": 8}, "lowest_empty_orbital": {"eV": 1.32, "percent_on_the_guest": 8}}, "-2": {"nearest_atoms_Å": {"Al": [1.99, 2.0, 2.0, 2.01]}, "guest_off_its_site_Å": 0.06, "largest_move_of_a_host_atom_Å": 0.7, "the_cell's_moment_μB": 0, "highest_filled_orbital": {"eV": 0.83, "percent_on_the_guest": 8}, "lowest_empty_orbital": {"eV": 1.99, "percent_on_the_guest": 2}}}}}, "structure": {"host": {"relaxed_in": "r²SCAN+rVV10", "relaxed_by": "our DFT code", "cell": {"a": 6.158}, "sites": [["Al", "4a", 0, 0, 0], ["Sb", "4c", 0.25, 0.25, 0.25]], "starting_structure": "a measured one from the Crystallography Open Database"}, "defect_in_r²SCAN+rVV10": {"supercell_vectors_Å": [[9.237, 0.0, -9.237], [0.0, 9.237, -9.237], [9.237, 9.237, 0.0]], "the_16_nearest_atoms_from_the_guest_by_charge_Å": {"0": [["Al", 1.19, 1.18, -1.19], ["Al", -1.21, 1.17, 1.2], ["Al", 1.17, -1.2, 1.2], ["Al", -1.2, -1.2, -1.18], ["Sb", 2.96, -2.98, 0.01], ["Sb", -0.02, -2.98, -2.96], ["Sb", 2.98, 0.01, -2.98], ["Sb", 2.97, -0.02, 2.98], ["Sb", 2.98, 2.98, -0.03], ["Sb", -2.99, -0.01, -2.97], ["Sb", 0.02, 2.98, -2.98], ["Sb", -2.99, -2.98, 0.01], ["Sb", -0.05, 2.98, 2.99], ["Sb", 0.0, -2.99, 2.99], ["Sb", -3.0, 2.98, 0.04], ["Sb", -3.0, 0.02, 2.99]], "-1": [["Al", -1.16, -1.18, -1.17], ["Al", 1.19, 1.14, -1.19], ["Al", 1.18, -1.18, 1.16], ["Al", -1.19, 1.16, 1.18], ["Sb", -2.96, -2.96, -0.02], ["Sb", 0.04, -2.96, 2.97], ["Sb", 0.0, -2.96, -2.98], ["Sb", -2.96, -0.02, -2.97], ["Sb", 2.99, -2.96, 0.01], ["Sb", 2.99, -0.02, 2.97], ["Sb", -2.96, 2.99, 0.06], ["Sb", -2.98, 0.06, 2.98], ["Sb", -0.07, 2.99, 2.97], ["Sb", 0.09, 2.99, -2.98], ["Sb", 2.99, 2.99, -0.08], ["Sb", 3.0, 0.06, -2.99]], "-2": [["Al", 1.16, -1.14, 1.16], ["Al", -1.16, 1.14, 1.16], ["Al", 1.17, 1.14, -1.16], ["Al", -1.17, -1.15, -1.16], ["Sb", -0.02, -2.93, -2.97], ["Sb", -2.98, -2.93, -0.02], ["Sb", 0.04, -2.92, 2.99], ["Sb", 2.99, -2.92, 0.04], ["Sb", -2.97, 0.01, -2.97], ["Sb", 2.98, 0.01, 2.98], ["Sb", -2.98, 0.11, 3.0], ["Sb", 3.0, 0.11, -2.98], ["Sb", 0.09, 3.02, -2.96], ["Sb", -2.96, 3.02, 0.09], ["Sb", -0.08, 3.02, 2.97], ["Sb", 2.98, 3.02, -0.08]]}}}, "notes": {"on all the methods": ["Charges from +2 to −4 were calculated, in a supercell of 54 atoms whose images lie 13.1 Å apart. There, at one mean-value k-point, away from Γ, VASP relaxed 36 defect structures with PBEsol, and then, with r²SCAN+rVV10, the best at each charge that the defect held. A relaxation stops, often at its first step in the second functional, once it is predicted to gain under 4 meV more in the first or 8 meV in the second (16 after its first step), and that gain is counted. One that runs out of steps may have up to 50 meV left. The size correction (after Kumagai and Oba) uses a static permittivity of 11.5. Of the structures in PBEsol, 12 began from random distortions, at charges of 0, −1 and −2. Where PBEsol left other forms near the best there, the lowest few were relaxed in r²SCAN+rVV10 too. That stage found no clearly lower state that is counted.", "That near the conduction-band bottom, and at so high a charge, (−1/−2) may not lie in the gap at all, given the error of the correction for the cell's size.", "An electron that might trap itself beside it wasn't sought.", "Only the nearest neighbours are listed, so longer bonds may be left out.", "Every value leaves out spin–orbit coupling, which in r²SCAN+rVV10 narrows the host's gap by 0.21 eV (14%).", "The host was relaxed with its symmetry kept. On a coarser k-mesh that both codes took, VASP's gap with the supercell's PAW files differs from our DFT code's in HSE06 by +0.052 eV (+3.0%), and in DD-RSH-CAM by +0.204 eV (+11.4%). The conduction-band bottom is set by our DFT code's gap, so depths below it from VASP's cells would change by as much against VASP's own.", "DD-RSH-CAM's share of exact exchange comes from the electronic permittivity in r²SCAN, and wasn't made self-consistent. Fitted to the screening in the random-phase approximation on r²SCAN's bands, its inverse range is 1.14 Å⁻¹.", "The search can still miss a lower structure. In 91 settled defects of a random sample, twelve further random starting structures at each charge that they held lowered the least energy at some Fermi level by over 0.1 eV in 11, in r²SCAN's first supercell. The median of those falls was 0.4 eV (17% of the gap), and the largest 1.9 eV. Counting unstable charges too, 27 of 424 states fell by over 0.1 eV. This record's values include no such further random structures.", "To scale any error here, 0.1 eV is 5.7% of this crystal's gap in HSE06. The tests and other runs of ours that the methods' notes cite mostly used earlier builds of the programs."], "on r²SCAN+rVV10": ["Aligned by the mean electrostatic potential, HSE06's valence-band top lies 0.26 eV below r²SCAN+rVV10's, and its conduction-band bottom 0.07 eV above r²SCAN+rVV10's, whose gap is 1.42 eV with the supercell's settings. Unless it is said below, a deep level stays put while those edges move, so its depth changes by that edge's shift.", "With r²SCAN+rVV10, VASP also relaxed the states that are stable or nearly so in a larger supercell, of 128 atoms whose images lie 17.4 Å apart, and corrected them likewise. That changed their energies by −0.41 eV at 0, −0.22 eV at −1 and −0.04 eV at −2. In that cell they and the perfect crystal were last relaxed with four k-points in place of one, which by itself changed their energies by up to 0.07 eV. The results include those changes, while the structures and the relaxation that follows a capture are the first cell's. Any other charge takes the change of the nearest one that was repeated. Counting from the valence-band top, the first cell alone gave (0/−1) at 1.14 eV; (−1/−2) at 1.49 eV. A still larger cell might move (0/−1), (−1/−2) and the formation energy by up to as much again, either way.", "At a charge of 0, it has 4 Al at 2.06 Å, where Sb had 4 Al at 2.67 Å. At a charge of −1, with one unpaired electron and 42% of the atoms' spin on one N and two Al, it has 4 Al at 2.03 Å, where Sb had 4 Al at 2.67 Å. At a charge of −2, it has 4 Al at 2.00 Å, where Sb had 4 Al at 2.67 Å.", "The atoms then move, by 1.3 amu^½ Å in mass-weighted distance, and give 0.12 eV to phonons. By the forces that set off that motion, the phonons' mean energy is 32 meV. Any error in HSE06's gap passes into these energies. In our tests of an earlier version of this method in GaN, emission peaks were 0.15 to 0.9 eV too low, or 4 to 26% of its gap. In r²SCAN+rVV10 a larger supercell with four k-points makes the relaxation energy 50% lower. If the defect's level is nearly degenerate, those four can hide a real Jahn–Teller distortion, and that cell's value may itself be too low. Neither cell's value is known to be right. This capture's own is the first cell's, so it and the distance, Huang–Rhys factor, barrier and emission that go with it can't be trusted. The zero-phonon line doesn't depend on it.", "With the Fermi level at the valence-band top, the formation energy is 11.00 eV at a charge of −4. By these runs that charge is never stable, and in a larger cell the defect may not keep it.", "N₂ is taken as no richer than at 1000 K and 1 bar, and all else is at 0 K.", "The size correction reaches 1.6 eV in the first supercell, so the energy at a charge of −3 is less sure.", "The chemical potentials rest on energies at 0 K in r²SCAN+rVV10, by our DFT code, of the elements, the host and any competing phases, each relaxed within its symmetry and searched for lower magnetic states in small cells. Those phases were picked from lists of known and predicted crystals by earlier calculations and learned potentials' estimates, so one may have been missed. Unmeasured cells that seem to be only the host with a little of the guest weren't counted.", "The formation energy depends only on the difference between the two chemical potentials, and other pairs may give the same."], "on HSE06": ["Our DFT code then relaxed the perfect cell and five of the defect's structures in HSE06, on the same lattice but without dispersion forces. The perfect cell's atoms hardly moved. The valence-band top is the perfect cell's highest level, moved by HSE06's step from its k-point to the true top, and the gap of 1.8 eV is HSE06's by our DFT code.", "At each structure's end our DFT code searched for a lower electronic state, with the net spin free. The atoms were held in that search, so it can miss a state that is lower only once they have moved. For the states that count it found none more than 0.03 eV lower.", "With r²SCAN+rVV10, VASP also relaxed the states that are stable or nearly so in a larger supercell, of 128 atoms whose images lie 17.4 Å apart, and corrected them likewise. That changed their energies by −0.41 eV at 0, −0.22 eV at −1 and −0.04 eV at −2. In that cell they and the perfect crystal were last relaxed with four k-points in place of one, which by itself changed their energies by up to 0.07 eV. HSE06 wasn't run in that cell, and its energies at those charges are given the same changes. A still larger cell might move a level by up to as much again, either way. Any other charge takes the change of the nearest one that was repeated.", "As the Fermi level rises through the gap, the defect's charge goes from 0 to −1, then −2. (0/−1) lies 1.32 eV above the valence-band top and 0.44 eV below the conduction-band bottom. (−1/−2) lies 1.62 eV above the valence-band top and 0.13 eV below the conduction-band bottom. No positive state was found to be stable in the gap.", "At a charge of 0, it has 4 Al at 2.07 Å, where Sb had 4 Al at 2.67 Å. At a charge of −1, with one unpaired electron and 47% of the atoms' spin on five Al and one N, it has 4 Al at 2.03 Å, where Sb had 4 Al at 2.67 Å. At a charge of −2, it has 4 Al at 2.00 Å, where Sb had 4 Al at 2.67 Å.", "The defect's own relaxation in HSE06 gained 0.01 eV at 0, 0.01 eV at −1, 0.00 eV at −2, 0.01 eV at −3 and 0.01 eV at −4.", "At a charge of −1 the defect can capture a hole from the valence-band top, which frees 1.32 eV. The atoms then move, by 1.1 amu^½ Å in mass-weighted distance, and give 0.08 eV to phonons. They relax too little within the cell for the phonons' energy to be told from noise. Any error in HSE06's gap passes into these energies. This hybrid's light, as it's calculated here, wasn't checked against measurement. In r²SCAN+rVV10 a larger supercell with four k-points makes the relaxation energy 50% lower. If the defect's level is nearly degenerate, those four can hide a real Jahn–Teller distortion, and that cell's value may itself be too low. Neither cell's value is known to be right. This capture's own is the first cell's, so it and the distance, Huang–Rhys factor, barrier and emission that go with it can't be trusted. The zero-phonon line doesn't depend on it."], "on DD-RSH-CAM": ["Our DFT code then relaxed the perfect cell and five of the defect's structures in DD-RSH-CAM, on the same lattice but without dispersion forces. The perfect cell's atoms hardly moved. The valence-band top is the perfect cell's highest level, moved by DD-RSH-CAM's step from its k-point to the true top, and the gap of 1.8 eV is DD-RSH-CAM's by our DFT code. DD-RSH-CAM's share of exact exchange falls from 100% at short range to 10% at long range, which is the inverse of the crystal's electronic permittivity, and is half way between at 0.4 Å.", "At each structure's end our DFT code searched for a lower electronic state, with the net spin free. The atoms were held in that search, so it can miss a state that is lower only once they have moved. For the states that count it found none more than 0.03 eV lower.", "With r²SCAN+rVV10, VASP also relaxed the states that are stable or nearly so in a larger supercell, of 128 atoms whose images lie 17.4 Å apart, and corrected them likewise. That changed their energies by −0.41 eV at 0, −0.22 eV at −1 and −0.04 eV at −2. In that cell they and the perfect crystal were last relaxed with four k-points in place of one, which by itself changed their energies by up to 0.07 eV. DD-RSH-CAM wasn't run in that cell, and its energies at those charges are given the same changes. A still larger cell might move a level by up to as much again, either way. Any other charge takes the change of the nearest one that was repeated.", "As the Fermi level rises through the gap, the defect's charge goes from 0 to −1, then −2. (0/−1) lies 1.26 eV above the valence-band top and 0.53 eV below the conduction-band bottom. (−1/−2) lies 1.56 eV above the valence-band top and 0.23 eV below the conduction-band bottom. No positive state was found to be stable in the gap.", "That puts (0/−1) 0.43 eV and (−1/−2) 0.09 eV below HSE06's conduction-band bottom.", "At a charge of 0, it has 4 Al at 2.06 Å, where Sb had 4 Al at 2.67 Å. At a charge of −1, with one unpaired electron and 47% of the atoms' spin on five Al and one N, it has 4 Al at 2.03 Å, where Sb had 4 Al at 2.67 Å. At a charge of −2, it has 4 Al at 2.00 Å, where Sb had 4 Al at 2.67 Å, and 4 Al atoms have moved 0.6 to 0.7 Å towards the defect's site.", "The defect's own relaxation in DD-RSH-CAM gained 0.00 eV at 0, 0.01 eV at −1, 0.01 eV at −2, 0.01 eV at −3 and 0.01 eV at −4.", "At a charge of −1 the defect can capture a hole from the valence-band top, which frees 1.26 eV. The atoms then move, by 1.1 amu^½ Å in mass-weighted distance, and give 0.07 eV to phonons. They relax too little within the cell for the phonons' energy to be told from noise. Any error in DD-RSH-CAM's gap passes into these energies. This hybrid's light, as it's calculated here, wasn't checked against measurement. In r²SCAN+rVV10 a larger supercell with four k-points makes the relaxation energy 50% lower. If the defect's level is nearly degenerate, those four can hide a real Jahn–Teller distortion, and that cell's value may itself be too low. Neither cell's value is known to be right. This capture's own is the first cell's, so it and the distance, Huang–Rhys factor, barrier and emission that go with it can't be trusted. The zero-phonon line doesn't depend on it."]}, "run_times": ["HSE06 single point, with a search for lower states, in our DFT code, 2 runs (54 atoms): 12 to 14 s each on one H200.", "HSE06 relaxation, with a search for lower states, in our DFT code, 6 runs (54 atoms): 13 to 21 s each on one H200.", "HSE06 band edges of the host in our DFT code (2 atoms): 29 s on 16 vCPUs (Intel Xeon).", "DD-RSH-CAM single point, with a search for lower states, in our DFT code, 2 runs (54 atoms): 15 to 17 s each on one H200.", "DD-RSH-CAM relaxation, with a search for lower states, in our DFT code, 6 runs (54 atoms): 11 to 30 s each on one H200.", "DD-RSH-CAM band edges of the host in our DFT code (2 atoms): 36 s on 16 vCPUs (Intel Xeon).", "HSE06 single point of a reference in our DFT code, 2 runs (2 atoms): 8 to 39 s each on 8 vCPUs (AMD EPYC).", "r²SCAN+rVV10 single point, with a search for lower states, in our DFT code, 4 runs (54 atoms): 48 to 113 s each on 8 vCPUs (AMD EPYC, Intel Xeon).", "r²SCAN+rVV10 single point of a reference in our DFT code, 2 runs (2 atoms): 3 to 4 s each on 8 vCPUs (AMD EPYC).", "G₀W₀ of the host in our DFT code (2 atoms): 8 s on 16 vCPUs (AMD EPYC).", "G₀W₀ of a doped supercell in our DFT code, 2 runs (54 atoms): 79 to 105 s each on 16 vCPUs (AMD EPYC)."]}